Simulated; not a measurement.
{"step": "WHBr4* + H* → WBr4* + H2*", "face": "W(110)", "about": "Part of a network of reactions for the thermal atomic layer deposition of W on itself. The slab was cut from the crystal at rev-vdW-DF2's lattice (a = 3.172 Å), and is 6.7 Å thick, with its lowest 50% of atoms held. In rev-vdW-DF2's tests of this slab with Cl, CO and an adatom, a finer k-mesh than the energies' moved an energy of adsorption by up to 0.04 eV (2.1%), a wider cell (where the site was the same) by 0.010 eV (0.5%), and more held layers by 0.02 eV (0.8%), where the percentages are of those energies' mean size.", "method": "Plane-wave PAW DFT in our DFT code. rev-vdW-DF2 made the structures and vibrations, from starts that learned potentials proposed, and r²SCAN+rVV10, optB88-vdW and RPBE are single points on those structures. optB88-vdW is close kin to rev-vdW-DF2, so their agreement shows little, and RPBE has no dispersion, so it binds large fragments too weakly. A star marks what is adsorbed. Each fragment is alone in its cell on a clean face, where a film that grows is crowded and rough. Energies are electronic, with no zero-point energy unless they say so. The slab is W64, with its lowest 32 atoms held, in a cell of 1.14 nm² by 25 Å, with a dipole correction. Its k-mesh is 3×3 for structures and 3×3 for energies, which are extrapolated from a Gaussian smearing of 0.2 eV. Each energy had a search for lower electronic states. rev-vdW-DF2's also tested for a magnet, and the other methods have spin only where it found one. Reactants and products are each at their lowest found, and apart, from runs that aren't among those timed here. For a metal complex that any cycle doses, a whole silane, H2, O2, O3 and N2O, that is only among the forms in which it lands from the gas.", "search": "The learned potential PET-MAD began 36 scans and 80 guesses with the bonds half made, and refined the lowest.", "known_errors": ["Against 9 binding energies of H, O and small molecules on Ru, Rh and Ir, derived from measurements, the mean absolute error was 0.33 eV (29% of the mean size) in rev-vdW-DF2, 0.49 (43%) in r²SCAN+rVV10, 0.33 (29%) in optB88-vdW and 0.29 (25%) in RPBE. In rev-vdW-DF2, all of them were too strong. RPBE's error is mostly that of NH₃ and two alkanes, which it binds too weakly or not at all. In rev-vdW-DF2, 7 differences between them of over 0.2 eV (0.61 on average) were 25% off, and 100% had the right sign. So rev-vdW-DF2 missed our pass mark (0.2 eV and 25%, with differences under 50% off and 85% right in sign). Trends between faces are barely tested. No measured case had a halogen, a precursor or a large ligand, or was on Mo or a compound.", "In all 26 whole reactions that were checked against tabulated enthalpies (of metal halides, carbonyls and RuO₄), all four methods put the way from the gaseous precursor to the film too far uphill, by a mean 1.6 to 1.9 eV a molecule (47% to 57% of the mean size). Their spread doesn't show this error, and how it's shared among the steps is unknown.", "A random 162 steps were searched again on PET-MAD alone, about three times as hard and from another seed. In rev-vdW-DF2 its top was over 0.1 eV lower (about 14% of a typical barrier) in 24, and that much higher in 11. Only 10 of the lower ones were converged saddles that lead to the products, and those were at most 0.5 eV lower.", "As a test of the program alone, VASP made r²SCAN+rVV10 single points on the same structures for 1099 steps of smaller fragments without spin. Its barriers differed from our DFT code's by a mean 0.004 eV (0.6% of their mean size), and by at most 0.03."], "outcome": "Its barrier is unknown, which doesn't show that the step is slow. The search with the potential found no path from these reactants to these products.", "notes": ["WHBr4* has no energy, as it relaxed to WHBr* + 3 Br*."], "run_times": ["a search for a fragment's poses with the learned potential PET-MAD (70 atoms): 627 s on 16 vCPUs (Intel Xeon).", "a search for a step's saddles with the learned potential PET-MAD (71 atoms): 2,716 s on 16 vCPUs (Intel Xeon)."]}